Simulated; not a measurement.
{"formula": "Rb2AgBi", "space_group": "Cmcm", "property": "electric field gradients and quadrupole couplings", "method": {"name": "r²SCAN+rVV10", "program": "dft", "known_error": "In our tests on 74 crystals, 83 quadrupole couplings of various elements lay typically 10% from the measured ones, and within 25% four times in five, though small ones can be far off."}, "notes": ["The gradients are for atoms at rest. Vzz is the tensor's principal value of largest size. A coupling is the size of eQVzz/h, for the isotope's tabulated quadrupole moment Q (Stone, IAEA, INDC(NDS)-0833, 2021, and for Bi arXiv:2503.19488). The gradients are calculated with harder PAW data than usual, which can change the gradients at elements other than Bi by about a tenth.", "Spin–orbit coupling is left out, which can move the gradients at and beside Bi. In our tests it moved some heavy elements' by next to nothing, and Bi's in Bi₂Se₃ by over half.", "The remaining notes are on the crystal's structure and ground state.", "The gap in r²SCAN+rVV10 is typically 20 to 30% too narrow, by our tests.", "With spin–orbit coupling a gap in r²SCAN+rVV10 is usually too narrow, so it needn't be nearer the real one than the gap without."], "caution": "Some of these results are doubtful; see the notes after them.", "structure": {"cell": {"a": 11.047, "b": 8.486, "c": 6.56}, "sites": [["Rb", "8g", 0.1706, 0.3453, 0.25], ["Ag", "4a", 0, 0, 0], ["Bi", "4c", 0, 0.7367, 0.25]], "relaxed_in": "r²SCAN+rVV10", "starting_structure": "a calculated one, made by putting other elements into a structure from the Materials Project or the Crystallography Open Database and relaxing it with the learned potential PET-OMat"}, "values": {"sites": {"Rb": {"Vzz_1e21_V_per_m2": -2.08, "asymmetry": 0.45, "isotope": "87Rb", "quadrupole_coupling_size_MHz": 6.73, "highest_NQR_line_MHz": 3.47}, "Ag": {"Vzz_1e21_V_per_m2": -18.1, "asymmetry": 0.07}, "Bi": {"Vzz_1e21_V_per_m2": -23.4, "asymmetry": 0.89, "Vzz_axis": "along a", "isotope": "209Bi", "quadrupole_coupling_size_MHz": 239, "highest_NQR_line_MHz": 37.2}}}, "ground_state": {"method": "r²SCAN+rVV10", "program": "dft", "energy_above_hull_meV_per_atom": 0, "magnetic_order": "none"}, "notes_on_the_results": {"notes": ["By Löwdin's projections, Bi's p orbital along the axis of Vzz holds 1.62 electrons, and the two across it 1.44 each on average. These counts move charge from anions to cations, so they compare only between sites with like neighbours, and to about 0.03 electron. In our tests an imbalance of under 0.2 electron followed the gradient poorly.", "Where the asymmetry is near 1, Vzz's sign and axis say little."]}, "run_times": {"this_property": ["r²SCAN+rVV10 single point with electric field gradients (8 atoms, 144 k-points, 800 eV cutoff): 74 s on 4 vCPUs (Intel Xeon).", "r²SCAN+rVV10 single point (8 atoms, 144 k-points): 29 s on 4 vCPUs (Intel Xeon).", "Together these used 6.9 vCPU-minutes."]}}